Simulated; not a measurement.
{"formula": "ZrAl8C7", "space_group": "R-3m", "property": "dilute substitutional solute", "of": {"solute": "Sn"}, "method": {"name": "r²SCAN supercell, relaxed in a fixed cell and corrected for its strain", "program": "dft", "known_error": "In pure non-magnetic metals, plain r²SCAN missed 22 measured heats of solution by 0.13 eV on average and up to 0.5, 32 changes of volume by 0.6 Å³ and up to 3.8, with transition metals' the worst, and 18 bindings with a vacancy by 0.07 eV and up to 0.2, and all three heats at saturation were 0.3 to 0.7 eV too high; no compound was checked."}, "notes": ["An element's sites are numbered in the order in which the structure lists them."], "caution": "Some of these results are doubtful; see the notes after them.", "values": {"replaces": "Al", "site": ["Al", "6c", 0, 0, 0.3733], "heat_of_solution_from_its_element_eV": 1.91, "chemical_potential_of_the_replaced_atom_for_that_heat_from_its_element_eV": -0.39, "heat_of_solution_at_saturation_eV": 1.91, "change_of_volume_Å3_per_solute_atom": 6.1}, "structure": {"cell": {"a": 3.343, "c": 57.826}, "sites": [["Zr", "3a", 0, 0, 0], ["Al", "6c", 0, 0, 0.1839], ["Al", "6c", 0, 0, 0.2544], ["Al", "6c", 0, 0, 0.3733], ["Al", "6c", 0, 0, 0.4438], ["C", "3b", 0, 0, 0.5], ["C", "6c", 0, 0, 0.217], ["C", "6c", 0, 0, 0.3095], ["C", "6c", 0, 0, 0.4066]], "relaxed_in": "r²SCAN", "starting_structure": "a calculated one from the Materials Cloud three-dimensional crystals database, as copied in the data set Massive Atomic Diversity"}, "ground_state": {"method": "r²SCAN", "program": "dft", "energy_above_hull_meV_per_atom": 11, "magnetic_order": "none"}, "notes_on_the_results": {"notes": ["One atom of Sn took the place of one of Al or Zr or C in a supercell of 112 atoms that repeats every 8.8 Å, and the atoms were relaxed in the fixed cell. Each of nine unlike sites was calculated.", "Its heat of solution on Al3 is 1.91 eV, counted from grey Sn (space group Fd-3m). That is for the growth of the host that favours the solute most, with a chemical potential, counted from the element at 0 K, of −0.39 eV for Al, in equilibrium with elemental C and solid Al₄C₃ from the Materials Project. The heat would be 1.96 eV on Al4, 1.98 eV on Al2, 2.24 eV on Al1, 3.14 eV on Zr, 4.14 eV on C1, 4.39 eV on C3, 6.32 eV on C2 and 6.92 eV on C4, in the growth that favours each. None of the compounds of Sn that were calculated would form first in that growth, so the heat at saturation is the same. The higher the heat at saturation, the less dissolves. r²SCAN puts grey tin about 0.1 eV too low beside the metal, which raises a heat that is counted from it.", "With the Sn on Al3, relaxing moves the nearest atoms: 4 C by 0.09 Å outwards on average. The Sn stays on the site, and as nearest neighbours has 4 C at 2.05 to 2.22 Å. By the cell's stress and the host's bulk modulus, each atom of Sn would swell the crystal by 6.1 Å³, or 52% of a mean atom's volume. For the fixed cell's strain, 0.01 eV has been taken off its energy there. This state has no moments, and no run started with one on the solute.", "On Al4 the Sn would change the volume by +7.1 Å³, has next to no moment, and has 4 C at 2.08 to 2.27 Å. On Al2 it would change the volume by +7.0 Å³, has next to no moment, and has 4 C at 2.07 to 2.31 Å. On Al1 it would change the volume by +6.8 Å³, has next to no moment, and has 4 C at 2.03 to 2.26 Å. On Zr it would change the volume by +0.7 Å³, has next to no moment, and has 6 C at 2.39 Å. On C1 it would change the volume by +22.9 Å³, has next to no moment, and has 6 Al at 2.50 Å.", "No site between the atoms was calculated. Each cell was relaxed again after the Sn had been pushed 0.3 Å off its place, so that no symmetry could hold it. That gained no more than 0.02 eV. A lower form may still have been missed. Zero-point motion and the entropy of vibrations are left out.", "Only the neutral solute was calculated. The host's bands only touch or overlap slightly, so the real crystal may have a gap, and a charged solute may then cost less.", "The remaining notes are on the crystal's structure and ground state.", "The ground state's bands, in r²SCAN, touch or overlap only slightly, and that functional can close a real gap."]}, "run_times": {"this_property": ["Choice of a supercell, 2 runs: 2 to 3 s each on 16 vCPUs (AMD EPYC).", "r²SCAN single point (16 atoms, 980 k-points): 46 s on 16 vCPUs (AMD EPYC).", "r²SCAN single point, 20 runs: from 35 s (16 atoms, 980 k-points) to 8.8 min (112 atoms, 140 k-points, spin-polarised) on 16 vCPUs (AMD EPYC), summing to 60 min.", "r²SCAN relaxation in a fixed cell, 29 runs (112 atoms, 18 k-points): from 23 s (4 steps) to 2.8 min (spin-polarised, 7 steps) on 16 vCPUs, summing to 35 min.", "Together these used 26 vCPU-hours.", "Its runs, timed or not, include those on the perfect crystal, but not any shared ones behind its elements' energies and its competing phases."]}}